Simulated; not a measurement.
{"material": "amorphous SiO₂/largely crystalline HfO₂ with an oxide layer of 75% W and 25% Mo", "family": "dipole layers between amorphous silica and largely crystalline hafnia", "design": {"dopant": "W", "codopant": "Mo", "share": 25}, "added_cations_1e14_per_cm2": {"Mo": 1.81, "W": 5.44}, "method": "Learned potentials made this structure. NEP89 quenched the two films, and PET-MAD relaxed them, and then, with every mass set to 25 u, melted the middle of the stack at 5000 K, held it at 3200 K for 4.5 ps, cooled it to 1400 K in 9 ps and then to 100 K, and relaxed it. r²SCAN at 500 eV (PAW, Γ point, dipole correction) then relaxed it for up to 12 steps, towards 0.12 eV/Å. Atoms tagged 0 stayed where the potentials put them, and those tagged 2 moved as one body. The undoped stacks' and crystalline oxides' values were calculated beforehand in the DFT code, with the same PAW files. A threshold shift is the vacuum step of a blank, which is the same stack with a layer of HfO₂, less this stack's.", "check_against_measurements": "This method missed its check: for six elements, differences between mean shifts were 0.32 V off, where 0.25 was allowed and predicting no change gives 0.44. That supports a large change's direction, and not its size. The other quantities are unchecked. No measured shift was compared for Mo. No measured shift was compared for W.", "limits": "There is no silicon channel, gate metal or fixed charge, and the layer was put at the interface by hand. The potentials have no explicit long-range electrostatics. PET-MAD's energies favour large dipoles more than r²SCAN's do, so it probably exaggerates differences between layers. The slab's free faces can set its gap. The melt's height is fixed by an assumed volume for each oxide, which the added thickness mostly repeats.", "note": "This is one small glass. Its step scatters from glass to glass by 0.6 to 1.2 V, depending on the layer, so only the mean of many is a prediction. A state's shares are as the DFT code divides it among the atoms, and another division would give other shares.", "zero_of_the_shifts": "The blank only adds HfO₂ to HfO₂, which should shift nothing, yet its vacuum step lies 0.26 ± 0.05 V from that of the stack with no layer, for an unknown cause. So the zero of these shifts is unsure by about that much, and those from the blank were mostly more negative than the measured ones. This layer's mean shift is negative from the blank and positive from the stack with no layer, so the calculation doesn't show which way it moves a threshold.", "threshold_shift_of_all_cells_V": {"mean": -0.197, "standard_error": 0.074, "cells": 125, "mean_from_the_stack_with_no_layer": 0.069}, "r2SCAN": {"vacuum_step_hafnia_less_silica_eV": -0.653, "slab_gap_eV": 1.987, "highest_filled_state_shares": {"O": 0.95, "Si": 0.0, "Hf": 0.05, "W": 0.0, "Mo": 0.0}, "lowest_empty_state_shares": {"O": 0.37, "Si": 0.03, "Hf": 0.0, "W": 0.0, "Mo": 0.6}, "threshold_shift_V": -0.623, "largest_force_left_eV_per_angstrom": 0.271, "dopants": {"Mo": {"effective_coordination_number": 4.1, "oxygen_bond_angstrom": 1.813, "share_of_its_oxygens_on_Si": 0.7, "share_of_its_oxygens_on_Hf": 0.1}, "W": {"effective_coordination_number": 4.4, "oxygen_bond_angstrom": 1.827, "share_of_its_oxygens_on_Si": 0.22, "share_of_its_oxygens_on_Hf": 0.59}}, "Si_O_Si_bridges": 41, "oxygens_on_one_Si": 14, "O_O_bonds": 0}, "structure_from_the_learned_potentials": {"cell_angstrom": [10.5, 10.5, 31.0], "elements": "O O O O O O Si O Si Si Si O O O O O Si Si Si O O O O O O Si Si Si O O O Si O O O O Si O O O O Si O O O O Si Si O O Si Si O O Si O O O O O Si Si Si Si O O O Si O O O Si O O Hf O O Hf Hf Hf O O O Hf O O O O Hf O O O Hf O O Hf O O O O Hf O Hf O O Hf O O O O O O Hf Hf Hf O Hf Hf O O O Hf Hf O Hf O O O Hf O Hf O O O O O O O O Hf Hf O O Hf W W O W O O O O W O O O W O O O O O O O O Mo O O O O O W O O Mo O", "tags": "01000110010010111010110110011101111010000110111101110000110000011010101022221112112112212212212122211122122221112211111112221112121121212122221111111111111111111111111111111111", "positions_angstrom": [[2.609, 7.785, 8.37], [6.121, 5.782, 12.361], [5.663, 5.964, 8.587], [4.306, 8.141, 6.422], [8.296, 1.01, 6.258], [5.457, 8.121, 11.439], [7.249, 3.039, 12.58], [8.242, 5.737, 7.582], [5.286, 4.387, 8.521], [9.505, 4.455, 11.761], [10.488, 8.053, 6.536], [6.395, 3.799, 7.511], [3.59, 3.464, 11.562], [2.153, 3.563, 5.802], [5.566, 3.714, 9.929], [1.28, 9.827, 9.502], [3.108, 4.959, 11.082], [8.825, 5.439, 6.095], [1.277, 8.227, 9.188], [3.838, 4.085, 7.859], [4.418, 1.416, 9.969], [4.29, 5.978, 10.649], [0.274, 1.742, 6.092], [7.185, 3.962, 13.93], [4.563, 5.124, 14.427], [6.728, 1.001, 6.589], [0.624, 3.317, 6.336], [5.108, 9.217, 14.812], [7.211, 6.775, 10.065], [8.285, 1.772, 12.952], [6.477, 1.127, 8.216], [5.514, 0.393, 9.322], [7.984, 3.948, 11.454], [6.256, 10.408, 10.695], [8.042, 6.721, 13.853], [6.797, 8.0, 7.606], [0.984, 3.55, 9.456], [1.538, 8.068, 6.018], [9.853, 0.628, 8.286], [2.889, 5.972, 6.346], [6.051, 10.086, 6.165], [0.022, 7.457, 11.809], [1.337, 1.957, 9.586], [4.785, 4.361, 5.442], [6.269, 10.101, 15.53], [2.12, 4.648, 9.84], [4.827, 2.676, 10.914], [0.367, 0.66, 9.553], [9.567, 6.902, 5.798], [10.305, 3.817, 10.508], [5.939, 9.519, 12.046], [5.807, 6.604, 11.016], [9.976, 4.324, 5.766], [4.895, 9.647, 8.486], [7.15, 6.618, 8.399], [6.222, 2.207, 5.605], [0.667, 7.812, 13.22], [9.5, 8.74, 11.49], [7.487, 4.775, 5.333], [0.604, 3.731, 7.89], [3.409, 4.463, 6.325], [5.507, 8.925, 7.168], [6.265, 3.812, 5.891], [6.845, 0.825, 16.399], [1.114, 7.458, 10.589], [0.049, 7.833, 8.187], [5.88, 2.341, 12.085], [2.859, 7.511, 6.786], [9.732, 6.053, 11.733], [9.984, 9.557, 6.187], [4.925, 9.878, 13.28], [9.77, 0.587, 6.679], [8.911, 3.58, 23.653], [1.918, 8.832, 23.66], [7.161, 10.245, 24.139], [3.661, 1.186, 25.667], [7.047, 2.094, 21.891], [8.885, 5.86, 17.091], [1.909, 3.216, 21.619], [5.413, 2.332, 25.241], [5.845, 2.126, 19.747], [8.534, 1.759, 19.938], [3.666, 8.877, 25.619], [0.226, 5.652, 20.15], [10.4, 5.606, 18.24], [1.914, 6.11, 23.851], [7.164, 6.436, 25.663], [6.914, 4.751, 21.949], [7.163, 4.995, 24.137], [1.914, 3.582, 23.656], [8.275, 9.773, 19.892], [5.416, 3.578, 23.654], [3.662, 10.244, 24.142], [5.615, 1.614, 17.144], [8.913, 8.829, 23.657], [5.374, 8.666, 21.448], [0.164, 6.436, 25.665], [5.411, 0.858, 23.853], [7.163, 1.187, 25.663], [3.272, 9.18, 19.037], [0.63, 8.055, 15.207], [0.115, 9.717, 18.841], [8.912, 2.333, 25.238], [3.664, 3.627, 25.613], [0.225, 4.679, 22.061], [1.915, 7.581, 25.243], [1.913, 0.859, 23.852], [0.162, 1.187, 25.665], [3.665, 6.434, 25.663], [7.228, 10.135, 22.051], [8.934, 4.523, 20.273], [5.723, 10.078, 20.028], [0.163, 10.246, 24.141], [3.663, 4.995, 24.137], [8.89, 8.805, 21.526], [1.62, 7.139, 20.506], [3.467, 6.007, 20.375], [7.448, 6.037, 20.546], [3.627, 2.239, 21.566], [3.755, 4.799, 22.019], [9.93, 9.501, 16.19], [5.414, 7.582, 25.239], [1.913, 2.332, 25.241], [0.162, 8.878, 25.616], [5.269, 3.302, 21.528], [3.681, 9.975, 22.009], [0.234, 9.606, 21.946], [8.913, 0.856, 23.85], [2.106, 8.872, 21.518], [5.411, 8.83, 23.654], [5.517, 6.02, 17.858], [9.124, 4.108, 16.052], [5.414, 6.107, 23.848], [0.284, 2.118, 21.501], [7.16, 8.878, 25.613], [2.209, 6.636, 15.122], [7.163, 3.629, 25.615], [7.338, 5.596, 18.55], [0.16, 3.629, 25.612], [0.163, 4.997, 24.138], [8.914, 7.582, 25.242], [8.914, 6.108, 23.851], [3.715, 7.523, 21.703], [9.052, 3.053, 21.554], [9.223, 9.521, 17.843], [3.408, 8.305, 17.536], [10.379, 1.862, 15.116], [7.105, 0.773, 20.468], [3.179, 2.276, 18.422], [7.685, 1.854, 15.507], [4.836, 4.34, 19.65], [2.124, 3.804, 14.867], [2.814, 5.221, 14.223], [9.871, 3.882, 13.258], [5.484, 6.832, 19.97], [3.777, 9.233, 15.751], [4.763, 2.841, 18.271], [9.292, 7.062, 20.672], [5.25, 7.876, 17.245], [7.41, 9.61, 12.777], [4.754, 4.243, 17.13], [7.828, 0.3, 17.587], [9.847, 6.786, 15.657], [8.613, 7.852, 17.89], [6.786, 5.831, 16.07], [9.03, 10.369, 12.286], [3.414, 6.536, 18.266], [1.976, 4.533, 20.076], [9.901, 0.744, 10.881], [7.123, 7.653, 21.771], [2.34, 5.489, 12.416], [9.092, 2.892, 14.746], [5.611, 7.68, 14.446], [1.707, 8.306, 16.958], [6.561, 6.049, 14.221], [10.067, 10.235, 13.584]]}, "structure_after_r2SCAN": {"cell_angstrom": [10.5, 10.5, 31.0], "elements": "O O O O O O Si O Si Si Si O O O O O Si Si Si O O O O O O Si Si Si O O O Si O O O O Si O O O O Si O O O O Si Si O O Si Si O O Si O O O O O Si Si Si Si O O O Si O O O Si O O Hf O O Hf Hf Hf O O O Hf O O O O Hf O O O Hf O O Hf O O O O Hf O Hf O O Hf O O O O O O Hf Hf Hf O Hf Hf O O O Hf Hf O Hf O O O Hf O Hf O O O O O O O O Hf Hf O O Hf W W O W O O O O W O O O W O O O O O O O O Mo O O O O O W O O Mo O", "tags": "01000110010010111010110110011101111010000110111101110000110000011010101022221112112112212212212122211122122221112211111112221112121121212122221111111111111111111111111111111111", "positions_angstrom": [[2.609, 7.785, 8.37], [6.357, 5.713, 12.351], [5.663, 5.964, 8.587], [4.306, 8.141, 6.422], [8.296, 1.01, 6.258], [5.544, 8.049, 11.498], [7.441, 2.961, 12.572], [8.242, 5.737, 7.582], [5.286, 4.387, 8.521], [9.644, 4.413, 11.709], [10.488, 8.053, 6.536], [6.395, 3.799, 7.511], [3.729, 3.399, 11.634], [2.153, 3.563, 5.802], [5.607, 3.693, 9.912], [1.303, 9.804, 9.476], [3.217, 4.874, 11.127], [8.825, 5.439, 6.095], [1.287, 8.209, 9.184], [3.838, 4.085, 7.859], [4.486, 1.386, 10.016], [4.398, 5.906, 10.73], [0.274, 1.742, 6.092], [7.42, 3.837, 13.943], [4.851, 4.93, 14.397], [6.728, 1.001, 6.589], [0.624, 3.317, 6.336], [5.476, 9.033, 14.888], [7.268, 6.75, 10.046], [8.484, 1.696, 12.899], [6.477, 1.127, 8.216], [5.55, 0.358, 9.338], [8.123, 3.895, 11.435], [6.292, 10.326, 10.694], [8.356, 6.587, 13.828], [6.797, 8.0, 7.606], [1.084, 3.511, 9.422], [1.538, 8.068, 6.018], [9.853, 0.628, 8.286], [2.889, 5.972, 6.346], [6.051, 10.086, 6.165], [0.175, 7.397, 11.812], [1.426, 1.915, 9.501], [4.785, 4.361, 5.442], [6.772, 9.806, 15.495], [2.25, 4.55, 9.87], [4.955, 2.639, 10.939], [0.417, 0.648, 9.515], [9.567, 6.902, 5.798], [10.395, 3.776, 10.442], [6.057, 9.447, 12.073], [5.918, 6.544, 11.058], [9.976, 4.324, 5.766], [4.895, 9.647, 8.486], [7.15, 6.618, 8.399], [6.222, 2.207, 5.605], [0.853, 7.768, 13.198], [9.656, 8.668, 11.452], [7.487, 4.775, 5.333], [0.604, 3.731, 7.89], [3.409, 4.463, 6.325], [5.507, 8.925, 7.168], [6.265, 3.812, 5.891], [7.403, 0.507, 16.357], [1.23, 7.404, 10.566], [0.049, 7.833, 8.187], [6.061, 2.296, 12.057], [2.859, 7.511, 6.786], [9.873, 6.005, 11.707], [9.984, 9.557, 6.187], [5.151, 9.757, 13.401], [9.77, 0.587, 6.679], [9.491, 3.101, 23.557], [2.498, 8.352, 23.564], [7.741, 9.766, 24.042], [4.241, 0.706, 25.571], [7.592, 1.629, 21.803], [9.44, 5.572, 17.026], [2.478, 2.77, 21.515], [5.993, 1.853, 25.145], [6.427, 1.738, 19.632], [9.119, 1.31, 19.858], [4.246, 8.397, 25.522], [0.787, 5.205, 20.039], [10.957, 5.242, 18.121], [2.494, 5.63, 23.754], [7.744, 5.956, 25.566], [7.51, 4.28, 21.854], [7.743, 4.516, 24.041], [2.494, 3.102, 23.56], [8.837, 9.346, 19.806], [5.996, 3.099, 23.558], [4.242, 9.765, 24.046], [6.181, 1.36, 17.014], [9.493, 8.35, 23.56], [5.941, 8.222, 21.365], [0.744, 5.956, 25.568], [5.991, 0.378, 23.756], [7.743, 0.707, 25.567], [3.677, 8.774, 19.186], [1.048, 7.937, 15.193], [0.7, 9.332, 18.85], [9.492, 1.853, 25.142], [4.244, 3.148, 25.516], [0.773, 4.215, 21.947], [2.495, 7.101, 25.146], [2.493, 0.38, 23.756], [0.742, 0.708, 25.569], [4.245, 5.954, 25.567], [7.803, 9.692, 21.942], [9.492, 4.079, 20.145], [6.305, 9.643, 19.923], [0.743, 9.767, 24.045], [4.243, 4.516, 24.04], [9.467, 8.357, 21.444], [2.166, 6.674, 20.463], [4.011, 5.577, 20.322], [8.018, 5.603, 20.47], [4.195, 1.796, 21.448], [4.311, 4.343, 21.933], [10.442, 9.348, 16.21], [5.994, 7.102, 25.142], [2.493, 1.853, 25.144], [0.742, 8.398, 25.52], [5.828, 2.857, 21.442], [4.278, 9.524, 21.919], [0.808, 9.143, 21.856], [9.493, 0.377, 23.754], [2.688, 8.455, 21.363], [5.991, 8.35, 23.557], [6.046, 5.759, 17.81], [9.514, 3.845, 15.955], [5.994, 5.628, 23.752], [0.852, 1.678, 21.392], [7.74, 8.399, 25.517], [2.803, 6.818, 14.88], [7.743, 3.15, 25.518], [7.895, 5.29, 18.448], [0.74, 3.149, 25.515], [0.743, 4.517, 24.042], [9.494, 7.102, 25.145], [9.494, 5.629, 23.754], [4.273, 7.088, 21.634], [9.627, 2.628, 21.457], [9.766, 9.226, 17.9], [3.851, 8.008, 17.6], [10.934, 1.811, 14.804], [7.651, 0.364, 20.362], [3.745, 1.937, 18.288], [8.292, 1.481, 15.444], [5.407, 3.949, 19.601], [2.262, 4.024, 15.111], [3.12, 5.198, 14.217], [10.094, 3.8, 13.153], [6.038, 6.442, 19.91], [4.226, 9.104, 15.935], [5.323, 2.532, 18.178], [9.861, 6.624, 20.569], [5.698, 7.623, 17.266], [7.566, 9.547, 12.71], [5.305, 3.965, 17.08], [8.312, -0.018, 17.594], [10.382, 6.551, 15.586], [9.198, 7.551, 17.813], [7.207, 5.674, 16.02], [9.197, 10.278, 12.257], [3.927, 6.204, 18.223], [2.539, 4.095, 19.976], [10.014, 0.721, 10.871], [7.705, 7.207, 21.685], [2.438, 5.376, 12.455], [9.501, 2.678, 14.609], [5.902, 7.494, 14.465], [2.172, 7.939, 17.002], [6.889, 5.89, 14.206], [10.209, 10.137, 13.567]]}, "run_times": ["melt and quench of 2 cells with the learned potential PET-MAD, 64 runs (176 atoms): 2,081 to 5,469 s each on 4 vCPUs (AMD EPYC, Intel Xeon).", "r²SCAN relaxation, 127 runs (176 atoms): 154 to 815 s each on 16 vCPUs (AMD EPYC, Intel Xeon).", "HSE06 single point, 4 runs (176 atoms): 682 to 804 s each on 16 vCPUs (AMD EPYC, Intel Xeon)."]}